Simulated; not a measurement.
{"property": "formation energy and charge levels of a defect in a 2D semiconductor or insulator", "host": "monolayer WS₂ (2H)", "formula": "WS2", "defect": "Ca on a site of W", "symbol": "Ca_W", "series": ["Atoms on a site of W, in monolayer WS₂, with what is put in changing", "Monolayers with Ca on the site of a cation, with the host changing"], "method": "Plane-wave PAW DFT in our DFT code, on a free-standing monolayer that repeats only in its plane, with no symmetry and no vibrations. r²SCAN+rVV10 made 62 rough relaxations in a cell of 48 sites at one k-point, from different sites, remade bonds, random moves and net spins, and from the lowest neutral shapes among 120 relaxations in the learned potential PET-MAD and in another. r²SCAN+rVV10 relaxed the lowest few at each charge in the main cell of 108 sites at Γ, and HSE06, which has no dispersion here, relaxed the lowest few of those, and each charge's shape at the next. r²SCAN+rVV10 also tried HSE06's lowest. rev-vdW-DF2 relaxed only r²SCAN+rVV10's lowest, or failing that HSE06's. Each of these three functionals has its own lattice, which is held. Forces were brought under 0.025 eV/Å. The charges from −2 to +2 were tried. The screened hybrid is a single point on HSE06's structure. It is r²SCAN with a share of exact exchange that follows the sheet's calculated screening, from 7% at short range to 100% at long range. Spin–orbit coupling is only in the values that name it, which are single points with any moment along the normal. Each listed charge's lowest state in the main cell was tested by our DFT code's search for lower electronic states. A charged cell is corrected to a lone defect by our own form of the dielectric-slab correction (after Komsa and others, Phys. Rev. X 4, 031044), with r²SCAN+rVV10's static polarisabilities and the far atoms' potentials.", "lab_check_and_known_error": "This kind missed its lab check for levels, sites and ionisation energies, and passed it for the type of doping. The levels were measured by tunnelling in Mo and W dichalcogenides on substrates, while these sheets are free, and are themselves uncertain by 0.1 to 0.35 eV. With spin–orbit shifts added, HSE06's one-electron levels missed 21 measured depths by 0.30 eV on average (14% of the gap, against a mark of 10%), mostly by being shallower, and ordered 87% of clearly different pairs rightly. Its charge transition levels missed 12 by 0.29 eV (15%), the screened hybrid's by 0.27 (14%), and both ordered only 55% rightly. HSE06 had the measured type of doping in 24 of 26 cases, and the site, shape or spin in 10 of 14, some of them measured on thicker crystals, and two hosts' ionisation energies missed by 3% on average. Before doubtful measurements were set aside those were 25 of 29, 10 of 15 and, for three hosts, 6%. No formation energy was checked against a measurement. In r²SCAN+rVV10, and mostly in Mo and W dichalcogenides, a cell about twice as large moved formation energies and levels by 0.02 eV on average (under 1% of the mean energy or gap), though a shallow carrier's can move by 0.2. In that functional VASP repeated 49 formation energies to 0.02 eV on average (0.7% of their mean size), and 99 levels to under 0.01 eV (0.3% of the gap). In 59 cases from across this kind, a search with three times the starts found an HSE06 state that was over 0.1 eV lower (4% of a typical gap) at 10 of 195 charges, by up to 0.85 eV, though at none in a Mo or W dichalcogenide.", "definitions": "A defect counts as named while its guests stay near their sites and no other atom leaves its own by most of a bond. Other defects of the same atoms, such as swaps, weren't searched in full. Charge transition levels are thermodynamic, between the lowest shapes and spins found at each charge, and include the weakly screened energy of charging a sheet in vacuum. Of the band gaps, only the screened hybrid's and G₀W₀'s have that energy too, so a level just beyond another method's edge (a negative depth) can be inside a free sheet's gap. The screened hybrid's depths can be a few tenths of an eV too large, as its gap is mostly wider than G₀W₀'s and lacks spin–orbit coupling. A substrate or a dielectric would narrow the gap, and make donors and acceptors shallower. A carrier spreads over the cell if its mean weight on the outer half of the atoms is over 60% of that on all. A charge that is only such a carrier isn't counted, and a method that doesn't hold a charge has no value for its levels. A defect that is positive at mid-gap acts as a donor, and one that is negative as an acceptor, while a neutral one may still be a deep trap. There two charges are given where a level lies within 0.1 eV, and a neutral defect's spread carrier counts as given up. The screening length is 2π times the in-plane polarisability. One-electron levels are Kohn–Sham eigenvalues above that method's valence band, aligned by the far atoms with no charge correction. They're among the ten bands on either side of the last filled one, less those that spread over the cell. Without spin or spin–orbit coupling each holds two electrons. HSE06's solid reservoirs have r²SCAN+rVV10's cells, which are scaled to its own minimum unless they hold layers, chains or molecules. In a limit that is rich in one of the host's elements, the monolayer sets the other's, and no further compound is considered. A method in which the monolayer is unstable against its elements has no such limits. Heights count from the bent sheet, and nearest atoms are in Å from the defect's middle, with z along the normal. Moments are Hirshfeld's. A small v is a vacancy.", "notes": ["Ca_W(0) has another spin within 0.05 eV in HSE06, so its spin is undecided.", "Ca_W(0) ended with other moments in r²SCAN+rVV10 with spin–orbit coupling than it started with.", "In HSE06 the level to the charge +2 lies well inside the valence band, and isn't listed.", "The charge -3 wasn't tried, and may be stable too.", "In HSE06 the charge +1 is stable over less than 0.15 eV, which is within the method's error."], "host_values": {"lattice_constants_Å": {"HSE06": [3.159], "r²SCAN+rVV10": [3.17], "rev-vdW-DF2": [3.173]}, "bonds_in_HSE06_Å": {"W–S": [2.4]}, "band_gap_eV": {"HSE06": 2.36, "screened hybrid": 2.93, "r²SCAN+rVV10": 1.97, "rev-vdW-DF2": 1.86, "r²SCAN+rVV10 with spin–orbit coupling": 1.71, "G₀W₀ from r²SCAN, on HSE06's structure": 2.7}, "valence_band_from_the_vacuum_eV": {"HSE06": -6.11, "screened hybrid": -6.43, "r²SCAN+rVV10": -5.95, "rev-vdW-DF2": -5.93, "r²SCAN+rVV10 with spin–orbit coupling": -5.72}, "static_screening_length_in_r²SCAN+rVV10_Å": 37.7, "formation_energy_eV_per_formula_unit": {"HSE06": -2.74, "r²SCAN+rVV10": -2.55, "rev-vdW-DF2": -2.49}}, "formation_energy_when_neutral_eV": {"from fcc Ca and bcc W": {"HSE06": 3.36, "r²SCAN+rVV10": 2.61, "rev-vdW-DF2": 2.62}, "on the two limits": "They are lower bounds, since a guest's own compounds with the host's elements may form first, which can raise them by several eV.", "W-rich, with Ca from fcc Ca": {"HSE06": 3.36, "r²SCAN+rVV10": 2.61, "rev-vdW-DF2": 2.62}, "S-rich, with Ca from fcc Ca": {"HSE06": 0.62, "r²SCAN+rVV10": 0.06, "rev-vdW-DF2": 0.13}}, "charge_with_the_Fermi_level_at_mid_gap": {"HSE06": "0 or -1", "screened hybrid": "0 or -1", "r²SCAN+rVV10": "0 or -1", "rev-vdW-DF2": "0 or -1"}, "charges_stable_within_the_gap": {"HSE06": [1, 0, -1, -2], "screened hybrid": [1, 0, -1, -2]}, "charge_transition_levels": [{"transition": "(+1/0)", "caution": "Some of these results are doubtful; see the notes after them.", "from_the_vacuum_eV": {"HSE06": -6.07, "screened hybrid": -6.08, "r²SCAN+rVV10": -6.03, "rev-vdW-DF2": -6.03, "r²SCAN+rVV10 with spin–orbit coupling": -5.96}, "above_the_valence_band_eV": {"HSE06": 0.04, "screened hybrid": 0.35, "r²SCAN+rVV10": -0.08, "rev-vdW-DF2": -0.1, "r²SCAN+rVV10 with spin–orbit coupling": -0.23}, "below_the_conduction_band_eV": {"HSE06": 2.32, "screened hybrid": 2.58, "r²SCAN+rVV10": 2.05, "rev-vdW-DF2": 1.97, "r²SCAN+rVV10 with spin–orbit coupling": 1.94}, "notes_on_the_results": {"caution": ["The defect overlaps its images, so this value depends on the cell's size. In r²SCAN+rVV10 it moves by -0.13 eV from Γ to the zone's boundary."]}}, {"transition": "(0/-1)", "from_the_vacuum_eV": {"HSE06": -5.02, "screened hybrid": -5.04, "r²SCAN+rVV10": -5.02, "rev-vdW-DF2": -5.1, "r²SCAN+rVV10 with spin–orbit coupling": -4.99}, "above_the_valence_band_eV": {"HSE06": 1.1, "screened hybrid": 1.39, "r²SCAN+rVV10": 0.93, "rev-vdW-DF2": 0.83, "r²SCAN+rVV10 with spin–orbit coupling": 0.74}, "below_the_conduction_band_eV": {"HSE06": 1.26, "screened hybrid": 1.54, "r²SCAN+rVV10": 1.04, "rev-vdW-DF2": 1.03, "r²SCAN+rVV10 with spin–orbit coupling": 0.97}}, {"transition": "(-1/-2)", "from_the_vacuum_eV": {"HSE06": -4.0, "screened hybrid": -4.03, "r²SCAN+rVV10": -4.06, "rev-vdW-DF2": -4.15, "r²SCAN+rVV10 with spin–orbit coupling": -4.02}, "above_the_valence_band_eV": {"HSE06": 2.11, "screened hybrid": 2.4, "r²SCAN+rVV10": 1.89, "rev-vdW-DF2": 1.78, "r²SCAN+rVV10 with spin–orbit coupling": 1.7}, "below_the_conduction_band_eV": {"HSE06": 0.25, "screened hybrid": 0.53, "r²SCAN+rVV10": 0.08, "rev-vdW-DF2": 0.08, "r²SCAN+rVV10 with spin–orbit coupling": 0.01}}], "agreement_of_the_methods": "HSE06, r²SCAN+rVV10 and rev-vdW-DF2 agree on the sign of the formation energy from the elements, and span 0.75 eV, or 22% of the largest. HSE06, screened hybrid, r²SCAN+rVV10 and rev-vdW-DF2 agree on its charge at mid-gap, though a level lies close to there. From the vacuum, the 4 functionals' (+1/0) levels span 0.05 eV, or 2% of HSE06's gap. From the vacuum, the 4 functionals' (0/-1) levels span 0.08 eV, or 3% of HSE06's gap. From the vacuum, the 4 functionals' (-1/-2) levels span 0.15 eV, or 6% of HSE06's gap.", "states": [{"charge": 1, "method": "HSE06", "net_spin_μB": 1, "structure": "One Ca lies on a site of W, with 6 S at 2.62 (×4) and 2.64 (×2) Å and 6 W at 3.28 (×2), 3.30 (×2) and 3.32 (×2) Å.", "largest_moments_μB": ["W 0.26", "W 0.26", "W 0.09", "W 0.09", "Ca 0.06"], "Bader_charges_e": ["Ca +1.36"], "one_electron_levels_in_the_gap_eV": {"HSE06": ["0.13: up, filled, 65% on W, 32% on S", "0.60: up, empty, 61% on W, 34% on S, 5% on Ca", "1.08: up, empty, 50% on W, 44% on S, 5% on Ca", "2.08: up, empty, 72% on W, 27% on S", "0.68: down, empty, 61% on W, 34% on S, 5% on Ca", "0.79: down, empty, 62% on W, 33% on S, 5% on Ca", "1.35: down, empty, 53% on W, 42% on S, 5% on Ca", "2.29: down, empty, 73% on W, 26% on S"], "r²SCAN+rVV10 with spin–orbit coupling": ["0.19 (×2): empty", "0.38: empty", "0.54: empty", "0.76: empty", "1.49: empty"]}, "charge_correction_eV": 0.74, "nearest_atoms": ["Ca 0.00 0.00 0.00", "S -0.01 2.08 1.59", "S -0.01 2.08 -1.59", "S 1.80 -1.05 -1.59", "S 1.80 -1.05 1.59", "S -1.82 -1.05 1.58", "S -1.83 -1.05 -1.59", "W 1.60 2.87 0.00", "W 3.28 -0.05 0.00", "W -1.56 2.90 0.00", "W 1.73 -2.80 0.00", "W -3.32 -0.09 0.00", "W -1.74 -2.83 0.00"]}, {"charge": 0, "method": "HSE06", "net_spin_μB": 2, "structure": "One Ca lies on a site of W, with 6 S at 2.62 Å and 6 W at 3.29 Å.", "largest_moments_μB": ["W 0.24", "W 0.24", "W 0.24", "W 0.24", "W 0.24", "W 0.24", "Ca 0.11"], "Bader_charges_e": ["Ca +1.35"], "one_electron_levels_in_the_gap_eV": {"HSE06": ["0.25 (×2): up, filled, 63% on W, 33% on S", "1.03: up, empty, 49% on W, 46% on S, 5% on Ca", "2.09: up, empty, 72% on W, 27% on S", "0.99 (×2): down, empty, 62% on W, 33% on S, 5% on Ca", "1.56: down, empty, 53% on W, 42% on S, 5% on Ca"], "r²SCAN+rVV10 with spin–orbit coupling": ["0.12 (×2): filled", "0.39 (×2): empty", "0.78 (×2): empty"]}, "nearest_atoms": ["Ca 0.00 0.00 0.00", "S 0.00 2.09 -1.59", "S 1.81 -1.04 1.59", "S 1.81 -1.04 -1.59", "S -1.81 -1.04 1.59", "S -1.81 -1.04 -1.59", "S 0.00 2.09 1.59", "W 1.71 -2.81 0.00", "W 1.58 2.88 0.00", "W -3.29 -0.08 0.00", "W -1.71 -2.81 0.00", "W -1.58 2.88 0.00", "W 3.29 -0.07 0.00"], "next_states_found": [{"higher_by_eV": {"HSE06": 0.04}, "net_spin_μB": 0, "structure": "One Ca lies on a site of W, with 6 S at 2.62 Å and 6 W at 3.27 (×3) and 3.30 (×3) Å. Its moments are opposed (a broken-symmetry state), so this isn't a true gap between multiplets."}]}, {"charge": -1, "method": "HSE06", "net_spin_μB": 1, "structure": "One Ca lies on a site of W, with 6 S at 2.61 Å and 6 W at 3.27 Å.", "largest_moments_μB": ["W 0.28", "W 0.28", "W 0.26", "W 0.26", "W -0.20", "W -0.20", "Ca 0.05"], "Bader_charges_e": ["Ca +1.34"], "one_electron_levels_in_the_gap_eV": {"HSE06": ["0.37: up, filled, 61% on W, 35% on S", "0.52: up, filled, 59% on W, 36% on S, 5% on Ca", "1.39: up, empty, 53% on W, 42% on S, 5% on Ca", "0.45: down, filled, 60% on W, 35% on S, 5% on Ca", "1.20: down, empty, 61% on W, 33% on S, 5% on Ca", "1.64: down, empty, 53% on W, 42% on S, 5% on Ca"], "r²SCAN+rVV10 with spin–orbit coupling": ["0.13: filled", "0.27: filled", "0.38: filled", "0.60: empty", "0.80: empty", "0.97: empty"]}, "charge_correction_eV": 0.81, "nearest_atoms": ["Ca 0.00 0.00 0.00", "S -0.02 2.07 1.59", "S -1.80 -1.02 1.59", "S -1.81 -1.02 -1.59", "S -0.02 2.07 -1.59", "S 1.79 -1.04 1.60", "S 1.79 -1.04 -1.60", "W -3.28 -0.03 0.00", "W -1.61 2.86 0.00", "W 1.55 2.88 0.00", "W -1.72 -2.78 0.00", "W 1.69 -2.80 0.00", "W 3.27 -0.06 0.00"], "next_states_found": [{"higher_by_eV": {"HSE06": 0.17}, "net_spin_μB": 3, "structure": "One Ca lies on a site of W, with 6 S at 2.62 Å and 6 W at 3.27 Å."}]}, {"charge": -2, "method": "HSE06", "net_spin_μB": 0, "structure": "One Ca lies on a site of W, with 6 S at 2.61 Å and 6 W at 3.26 Å.", "Bader_charges_e": ["Ca +1.33"], "one_electron_levels_in_the_gap_eV": {"HSE06": ["0.75 (×2): filled, 60% on W, 35% on S, 5% on Ca", "1.56: empty, 51% on W, 44% on S, 5% on Ca"], "r²SCAN+rVV10 with spin–orbit coupling": ["0.38 (×2): filled", "0.58 (×2): filled", "1.02 (×2): empty"]}, "charge_correction_eV": 3.18, "nearest_atoms": ["Ca 0.00 0.00 0.00", "S 0.00 2.07 1.58", "S 0.00 2.07 -1.58", "S 1.79 -1.04 1.58", "S -1.79 -1.04 1.58", "S -1.79 -1.04 -1.58", "S 1.80 -1.04 -1.58", "W -3.26 -0.06 0.00", "W -1.58 2.86 0.00", "W 1.58 2.85 0.00", "W -1.68 -2.80 0.00", "W 1.68 -2.80 0.00", "W 3.27 -0.06 0.00"], "next_states_found": [{"higher_by_eV": {"HSE06": 0.23}, "net_spin_μB": 2, "structure": "One Ca lies on a site of W, with 6 S at 2.60 (×4) and 2.62 (×2) Å and 6 W at 3.26 Å."}]}], "run_times": ["r²SCAN+rVV10 single point in our DFT code (48 atoms): 13 s on 4 vCPUs (AMD EPYC).", "r²SCAN+rVV10 rough relaxations of the search, up to eight in turn, in our DFT code, 17 runs (48 atoms): 28 to 802 s each on 4 vCPUs (AMD EPYC 9755).", "relaxations with a learned potential, and not DFT (48 atoms): 9 s on one shared H100.", "relaxations with the learned potential PET-MAD, and not DFT (48 atoms): 86 s on 16 vCPUs (AMD EPYC).", "r²SCAN+rVV10 single point in our DFT code, 7 runs (108 atoms): 21 to 106 s each on 16 vCPUs (AMD EPYC, AMD EPYC 9755, Intel Xeon 6975P-C).", "r²SCAN+rVV10 relaxation in our DFT code, 8 runs (108 atoms): 64 to 202 s each on 16 vCPUs (AMD EPYC 9755, Intel Xeon 6975P-C).", "HSE06 single point in our DFT code (108 atoms): 15 s on one H200.", "HSE06 relaxation in our DFT code, 11 runs (108 atoms): 11 to 39 s each on one H100.", "HSE06 search for a lower electronic state in our DFT code, 5 runs (108 atoms): 29 to 156 s each on one H100.", "r²SCAN+rVV10 search for a lower electronic state in our DFT code, 6 runs (108 atoms): 296 to 1,163 s each on 16 vCPUs (AMD EPYC 9755, Intel Xeon 6975P-C).", "screened hybrid single point in our DFT code (108 atoms): 20 s on one H200.", "screened hybrid single point with a search for a lower electronic state in our DFT code, 5 runs (108 atoms): 31 to 80 s each on one H100.", "rev-vdW-DF2 single point in our DFT code (108 atoms): 19 s on 16 vCPUs (AMD EPYC).", "rev-vdW-DF2 relaxation with a search for a lower electronic state in our DFT code, 5 runs (108 atoms): 59 to 281 s each on 16 vCPUs (AMD EPYC 9755, Intel Xeon 6975P-C).", "r²SCAN+rVV10 spin–orbit single point in our DFT code (108 atoms): 9 s on one H200.", "r²SCAN+rVV10 spin–orbit single point with a search for a lower electronic state in our DFT code, 5 runs (108 atoms): 15 to 130 s each on one H100."]}